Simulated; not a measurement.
{"property": "capture of carriers at a defect's level", "host": "β-Si₃N₄", "formula": "Si3N4", "space_group": "P6_3/m", "defect": "C on a site of N next to an interstitial O", "symbol": "C_N–O_i", "level": "(-1/-2)", "lies_on": "site 2 of N's 2 kinds (3 Si at a mean 1.74 Å in the crystal)", "series": ["Capture at the levels of C_N–O_i in β-Si₃N₄", "Capture at the (-1/-2) level of C_N in β-Si₃N₄, alone and with a neighbouring defect", "Capture at the (-1/-2) level of O_i in β-Si₃N₄, alone and with a neighbouring defect"], "method": "Every value is calculated by DFT, and not measured, in our plane-wave PAW DFT code. Each is under its method's name: the screened hybrid HSE06; DD-r²SCAN, which is r²SCAN with a share of 1/ε∞ = 0.248 of unscreened exact exchange; the middle-range hybrid HISS; or plain r²SCAN, whose gap is too narrow. The cell has 168 sites, on r²SCAN's lattice, with one mean-value k-point and smooth cutoffs centred on 510 eV (HSE06 and HISS) and 540 eV (DD-r²SCAN and r²SCAN). Each charge's start came from a search of many sites, shapes and spins in r²SCAN and HSE06, on an earlier build. HSE06 relaxed those starts. To find two states that a downhill path joins, one charge's structure is then given the other charge and relaxed. Each method relaxed both states at those spins, and followed each along the line through the minima, with closed shells kept unpolarised. Lower electronic states were searched for at both minima's structures, and not at the other points. The points take a looser SCF tolerance than the default, which moved a test's energy by under 0.2 meV. Where the carrier leaves its orbital on the defect, the difference of the two curves is extended as a straight line. Levels have Kumagai and Oba's correction (Phys. Rev. B 89, 195205), and count from that method's own band edges. The ions beyond the cell are added, as a second vibration that a point charge displaces, to the relaxation energies, Huang–Rhys factors, light, barriers and cross-sections. Cross-sections follow Alkauskas, Yan and Van de Walle (Phys. Rev. B 90, 075202), on each method's anharmonic curves. All take HSE06's electron–phonon coupling with the bands within 26 meV of the edge, uncorrected for the cell's charge, and a point charge's Sommerfeld factor at HSE06's harmonic mean mass. That analysis is by our own code. There is no spin–orbit coupling, dispersion term, vibrational entropy or narrowing of the gap by vibrations.", "lab_check": {"result": "This kind missed most of the marks that were set before it was compared with measurements. Only its levels passed. The figures are HSE06's, mostly for Si, Ge and GaN, and no gate oxide or silicon nitride was checked.", "levels": "Passed in HSE06 and DD-r²SCAN, and missed in the other two. 55 of 57 were found, and missed by 0.13 eV on average (10% of the gap), and by up to 0.67. DD-r²SCAN's missed by 0.13, HISS's by 0.18 and r²SCAN's by 0.28. Differences within a host missed by 0.14 eV, which is 90% of their mean size, though those over 0.2 eV had the right sign in 93% of pairs. The only three in oxides (Ga₂O₃ and ZnO) were all about 0.4 eV too shallow (34 to 71% of their depth). HSE06's gaps of GaN and AlN are 8% too narrow, and the other hybrids' 5 to 16% too wide. Oxides' gaps may be further off.", "relaxation_energies": "Missed. 20 were too large by 0.17 eV on average (53% of the measured mean), as an offset and not a factor, and the other hybrids' were larger still. In GaN about 0.07 eV of that comes from how the measured ones are defined. Changes within a host were good to 28%, and those over 0.1 eV had the right sign in 96% of pairs. Ten phonon energies were 37% too low, largely as they leave out the ions beyond the cell.", "light": "Missed. All 16 energies were too low, by 0.45 eV on average (17%; DD-r²SCAN's missed by 12% and HISS's by 11%) and by up to 1.3 in ZnO, though changes over 0.2 eV within a host all had the right sign. Ten widths in GaN were within 11% on average, but their order was unreliable.", "cross_sections": "Missed badly. 30 of 44 got a value. The 16 that release under three times their relaxation energy were off by a median factor of 10, and by up to 10⁵. The other 14 were off by a median factor of about 6,000, and by up to 10¹⁰ or more, nearly all too low, as were all 7 at attractive centres.", "barriers": "Missed. The cross-sections' own had a value for only 11, which missed by 0.02 eV on average, or as much as their size. Of the 16 classical barriers on the curves, 8 were under 0.1 eV, and the rest were 0.12 to 2.3 eV. So a high barrier or a small cross-section here doesn't show that the real capture is slow."}, "known_error": "A random sample, of 69 levels of 25 defects, was repeated in HSE06 in a cell about twice as large, at one k-point. In gaps over 2 eV the levels moved by 0.3% of the gap on average, the relaxation energies by 1.5% of their mean and the barriers by 5% of theirs. In narrower gaps those were 1.3%, 7% and 27%, the last mostly in a few cases. Cross-sections typically moved under twofold, but at worst by over 10⁵ (in Ge). By the later, fuller set of those repeats, about one in nine distances between the minima, and one in seven Huang–Rhys factors, moved by 10% or more. Searching 26 crossings in all coordinates changed their barriers by about 20% of their mean, and lowered 5 by over 0.1 eV. In a small cell, VASP's HSE06 repeated 172 sums of the two relaxation energies to 0.3% of their mean in the wider gaps, and to 0.5% in the narrower. In one more it ended in another electronic state, and was 55% higher. A barrier that rests on an extended curve is rough. Searching 61 defects again, with three times the random moves, found a lower state at 7 of their 183 stable charges (4%).", "definitions": "Q is the mass-weighted distance along the straight line from the higher charge's minimum (x = 0) to the lower's (x = 1). A charge's relaxation energy is its energy at the other's structure above its own minimum. Its phonon energy is from the cell's curvature along Q about that minimum, and its Huang–Rhys factor counts the phonons in its relaxation. A barrier on the curves is the least classical energy at which the two states meet, with the carrier at its band's edge. Tunnelling or a crossing off the line can make a real activation energy far lower, and a repulsive centre's field adds to it. Marcus's is (released − λ)²/4λ, for the mean relaxation energy λ, where the two are within twofold. A capture is inverted if it releases more than the final charge's relaxation energy. Light's energies are vertical ones, between the level and that band's edge. They're given where they lie in the gap and both charges keep the carrier on the defect, and don't show that it glows. A width is at half height, for a Gaussian. It takes one vibration along the line for all those in the cell, and so is narrower than they would give wherever soft and stiff ones both take part. A cross-section is for direct capture by many phonons alone, into one final structure, and is the coefficient over √(3kT/m), with the density-of-states mass. It leaves out capture through excited or hydrogen-like states, other vibrations, Auger capture and light, so a real one can be far larger. The carrier is taken to be in its band, though many oxides trap holes by themselves. A host's atom between the sites, with an empty site beside it, has sometimes just swung aside by about 1 Å, with its bonds whole. A small v is a vacancy.", "notes_with_values_in_HSE06_unless_they_name_another_method": ["Some of these results are doubtful; see the notes after them."], "band_gap_eV": {"HSE06": 5.77, "DD-r²SCAN": 6.95, "HISS": 6.62, "r²SCAN": 4.99}, "level_above_valence_band_eV": {"HSE06": 4.91, "DD-r²SCAN": 5.27, "HISS": 5.43, "r²SCAN": 4.0}, "distance_between_the_minima_u½Å": {"HSE06": 4.85, "DD-r²SCAN": 4.92, "HISS": 4.99, "r²SCAN": 4.83}, "longest_move_of_an_atom_Å": {"HSE06": 0.65, "DD-r²SCAN": 0.66, "HISS": 0.67, "r²SCAN": 0.65}, "part_of_each_relaxation_energy_from_ions_beyond_the_cell_eV": 0.21, "states": [{"charge": -1, "net_spin_μB": 0, "structure_in_HSE06": "One O lies between the sites, with 1 C at 1.46 Å and 1 Si at 1.85 Å. One C lies 0.38 Å from a 3-fold site of N, with 1 O at 1.46 Å and 3 Si at 1.85 Å. Those two atoms are 1.46 Å apart.", "relaxation_energy_eV": {"HSE06": 3.32, "DD-r²SCAN": 3.35, "HISS": 3.57, "r²SCAN": 2.95}, "phonon_energy_meV": {"HSE06": 60, "DD-r²SCAN": 59, "HISS": 60, "r²SCAN": 58}, "Huang_Rhys_factor": {"HSE06": 54.0, "DD-r²SCAN": 55.0, "HISS": 57.0, "r²SCAN": 49.0}}, {"charge": -2, "net_spin_μB": 1, "structure_in_HSE06": "One Si lies between the sites, with 1 O at 1.60 Å and 3 N at 1.74 to 1.76 Å. One O lies between the sites, with 1 Si at 1.60 Å. One C lies on a 3-fold site of N, with 3 Si at 1.79 Å and 1 O at 2.27 Å. A 4-fold site of Si is empty, 1.01 Å from the Si, 2.62 Å from the O and 3.39 Å from the C.", "relaxation_is_a_rough_one_from_an_extended_curve_in": "HSE06, DD-r²SCAN, HISS and r²SCAN", "relaxation_energy_eV": {"HSE06": 2.73, "DD-r²SCAN": 3.17, "HISS": 3.19, "r²SCAN": 2.81}, "phonon_energy_meV": {"HSE06": 36, "DD-r²SCAN": 37, "HISS": 37, "r²SCAN": 37}, "Huang_Rhys_factor": {"HSE06": 71.0, "DD-r²SCAN": 81.0, "HISS": 81.0, "r²SCAN": 72.0}}], "electron_capture": {"reaction": "C_N–O_i(-1) + e⁻ → C_N–O_i(-2)", "centre": "repulsive", "energy_released_eV": {"HSE06": 0.86, "DD-r²SCAN": 1.68, "HISS": 1.2, "r²SCAN": 0.99}, "barrier_rests_on_an_extended_curve_in": "HSE06, DD-r²SCAN, HISS and r²SCAN", "Marcus's_barrier_eV": {"HSE06": 0.39, "DD-r²SCAN": 0.19, "HISS": 0.35, "r²SCAN": 0.31}, "absorbed_light_that_frees_the_carrier_eV": {"HSE06": 4.18, "DD-r²SCAN": 5.03, "HISS": 4.77, "r²SCAN": 3.94}, "direct_multiphonon_cross_section_at_300_K_cm²": {"HSE06": "under 1e-24", "DD-r²SCAN": 1.9e-22, "HISS": "under 1e-24", "r²SCAN": "under 1e-24"}, "in_HSE06": {"coupling_eV_per_u½Å": 0.014, "coupling_taken_at": "C_N–O_i(-2)", "Sommerfeld_factor_at_300_K": 0.0019}}, "hole_capture": {"reaction": "C_N–O_i(-2) + h⁺ → C_N–O_i(-1)", "centre": "attractive", "energy_released_eV": {"HSE06": 4.91, "DD-r²SCAN": 5.27, "HISS": 5.43, "r²SCAN": 4.0}, "Marcus's_barrier_eV": {"HSE06": 0.29, "DD-r²SCAN": 0.31, "HISS": 0.31, "r²SCAN": 0.11}, "emitted_light_eV": {"HSE06": 1.58, "DD-r²SCAN": 1.92, "HISS": 1.86, "r²SCAN": 1.05}, "its_width_at_0_K_eV": {"HSE06": 0.6, "DD-r²SCAN": 0.61, "HISS": 0.63, "r²SCAN": 0.52}, "doubts_on_the_cross_section": "An attractive centre often captures much faster through its hydrogen-like states.", "direct_multiphonon_cross_section_at_300_K_cm²": {"HSE06": 4e-19, "DD-r²SCAN": 5.8e-21, "HISS": 2.8e-20, "r²SCAN": 3.3e-17}, "its_range_among_the_hybrids_in_decades": 1.8, "in_HSE06": {"coupling_eV_per_u½Å": 0.042, "coupling_taken_at": "C_N–O_i(-2)", "Sommerfeld_factor_at_300_K": 41.0, "coefficient_at_300_K_cm³_per_s": 4.6e-12, "cross_section_cm²": {"150 K": 2e-19, "450 K": 1.1e-18}, "its_activation_energy_near_300_K_eV": 0.05}}, "agreement_between_methods": {"the_level_lies": {"in the gap's upper half": "HSE06, DD-r²SCAN, HISS and r²SCAN"}, "the_lower_barrier_on_the_curves_is": {"the electron's": "HSE06, DD-r²SCAN and HISS", "neither, within 0.05 eV or both too high": "r²SCAN"}, "the_electron's_capture_is": {"not inverted": "HSE06, DD-r²SCAN, HISS and r²SCAN"}, "the_hole's_capture_is": {"inverted": "HSE06, DD-r²SCAN, HISS and r²SCAN"}, "range_of_λ_among_the_hybrids_as_percent_of_its_mean": 11}, "atoms_in_HSE06": {"orbital_that_takes_the_carrier": "By Löwdin's projections at x = 0.5 and one k-point, which can make like atoms differ, it has 41% on C1 (mostly p) and 35% on O1 (mostly p), and 1% on the half of the atoms that is furthest from the defect.", "bonds_and_near_distances_that_change_most_Å_from_-1_to_-2": ["Si4–N1 1.957 → 2.798", "O1–C1 1.458 → 2.270", "Si4–O1 1.855 → 1.603", "Si6–N1 1.710 → 1.632", "Si7–N1 1.707 → 1.631", "Si3–C1 1.850 → 1.785"], "columns": "atom | place at x = 0, in Å from the defect's middle | move to x = 1, in Å | moments at x = 0 and 1, in μB | Bader charges likewise", "nearest_atoms": ["O1 | 0.72 0.10 0.00 | 0.30 -0.42 0.00 | 0.00 0.30 | -1.24 -1.42", "C1 | -0.72 -0.10 0.00 | -0.52 -0.06 0.00 | 0.00 0.42 | -1.75 -2.42", "Si1 | -1.14 0.82 -1.54 | -0.05 -0.03 0.02 | 0.00 0.04 | 3.10 3.14", "Si2 | -1.14 0.82 1.54 | -0.05 -0.03 -0.02 | 0.00 0.04 | 3.11 3.14", "Si3 | -0.87 -1.95 0.00 | 0.00 0.04 0.00 | 0.00 0.03 | 3.11 3.14", "Si4 | 1.01 1.93 0.00 | 0.03 -0.65 0.00 | 0.00 0.01 | 3.19 3.20", "Si5 | -3.88 -1.55 0.00 | 0.04 0.01 0.00 | 0.00 0.02 | 3.19 3.18", "N1 | 1.28 3.87 0.00 | 0.03 0.19 0.00 | 0.00 0.00 | -2.34 -2.30", "Si6 | -0.04 4.96 0.00 | 0.01 0.04 0.00 | 0.00 0.00 | 3.18 3.18", "Si7 | 2.83 4.58 0.00 | 0.00 0.07 0.00 | 0.00 0.00 | 3.18 3.18"]}, "curves_in_HSE06": {"columns": "x | Q in u½Å | the cell's energy in eV above its own minimum, of C_N–O_i(-1) | of C_N–O_i(-2). Brackets mark a point that the curve leaves out, as one charge's electrons are changing their state there or before it, and a dash one that wasn't obtained.", "points": ["-0.40 | -1.95 | 2.652 | –", "-0.32 | -1.53 | 1.443 | (3.124)", "-0.14 | -0.70 | 0.237 | (1.907)", "0.00 | 0.00 | 0.000 | (1.616)", "0.17 | 0.81 | 0.209 | (1.554)", "0.33 | 1.62 | 0.677 | 1.271", "0.50 | 2.42 | 1.253 | 0.801", "0.67 | 3.23 | 1.862 | 0.377", "0.83 | 4.04 | 2.481 | 0.098", "1.00 | 4.85 | 3.118 | 0.000", "1.20 | 5.82 | 3.936 | 0.155", "1.39 | 6.75 | 4.800 | 0.619", "1.58 | 7.66 | (5.826) | 1.421", "1.77 | 8.57 | (7.128) | 2.619"]}, "host_crystal": {"primitive_cell_Å": ["0.0000 0.0000 -2.9061", "3.8027 -6.5865 0.0000", "-7.6055 0.0000 0.0000"], "supercell_matrix": [[0, 2, 1], [0, 1, -1], [-4, -1, 0]], "nearest_image_Å": 13.2, "means_over_directions_in_r²SCAN": {"optical_permittivity": 4.02, "static_permittivity": 7.75, "mean_longitudinal_optical_phonon_meV": 130}, "masses_of_one_band_and_valley_in_HSE06": {"electron": {"density_of_states": 0.71, "harmonic_mean": 0.47}, "hole": {"density_of_states": 1.0, "harmonic_mean": 0.96}}}, "notes_on_the_results": {"notes_with_values_in_HSE06_unless_they_name_another_method": ["C_N–O_i(-2) is never the lowest charge (a negative U), by at least 0.80 eV: -1 and -3 are equal at 4.11 eV from the valence band's edge.", "In HSE06, DD-r²SCAN and HISS the carrier changes its orbital on the defect between the minima. The curves keep to one orbital, so barriers beyond that change are less sure.", "In HSE06, DD-r²SCAN, HISS and r²SCAN an atom moves by over 0.6 Å, so one straight vibration describes the change only roughly."]}, "run_times": ["HSE06 relaxation and search for lower electronic states in our DFT code, 3 runs (169 atoms): 18 to 21 s each on one H100.", "HSE06 in our DFT code: both charges' relaxations, the points of both curves, and the searches for lower electronic states (169 atoms): 203 s on one H100.", "HSE06 relaxation of the perfect supercell, and band edges in the primitive cell, in our DFT code (168 atoms): 12 s on one H200.", "HSE06 electron–phonon couplings with the band edges in our DFT code (169 atoms): 103 s on one H100.", "DD-r²SCAN in our DFT code: both charges' relaxations, the points of both curves, and the searches for lower electronic states (169 atoms): 234 s on one H100.", "DD-r²SCAN relaxation of the perfect supercell, and band edges in the primitive cell, in our DFT code (168 atoms): 16 s on one H200.", "HISS in our DFT code: both charges' relaxations, the points of both curves, and the searches for lower electronic states (169 atoms): 217 s on one H100.", "HISS relaxation of the perfect supercell, and band edges in the primitive cell, in our DFT code (168 atoms): 27 s on one H200.", "r²SCAN in our DFT code: both charges' relaxations, the points of both curves, and the searches for lower electronic states (169 atoms): 791 s on 32 vCPUs (AMD EPYC 9755).", "r²SCAN relaxation of the perfect supercell, and band edges in the primitive cell, in our DFT code (168 atoms): 9 s on 32 vCPUs (AMD EPYC)."]}